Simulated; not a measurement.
{"formula": "Re2Al", "space_group": "I4/mmm", "property": "optical response and colour of a metal", "method": {"name": "r²SCAN", "program": "dft", "known_error": "In our tests on 21 metals, its reflectance near 633 nm missed the measured one by 4 percentage points in the median, but by 19 to 28 in copper, TiN and AuAl₂, and in an earlier test by 38 in VN."}, "notes": ["The spectrum is that of independent particles, without local fields or spin–orbit coupling. The free electrons' damping isn't calculated, but taken as 0.1 eV. The transitions between bands are smeared by 0.1 eV, and their lifetimes, which would smooth peaks and dips, are left out.", "A reflectance is a flat surface's at normal incidence, and the colour is that of its mirror reflection in daylight. They and ε are means over polarisations. The film is free-standing and has that mean ε, and the sunlight is AM1.5G. The sphere is far smaller than the wavelength, and a value for a range is a mean over photon energy.", "The lowest plasmon is taken as the first energy at which ε₁ rises through zero with an ε₂ under 2, or under 5 if that zero is sharp."], "structure": {"cell": {"a": 2.984, "c": 9.564}, "sites": [["Re", "4e", 0, 0, 0.3307], ["Al", "2a", 0, 0, 0]], "relaxed_in": "r²SCAN", "starting_structure": "a calculated one from the Materials Project"}, "values": {"unscreened_plasma_energy_of_free_electrons_eV": 4.85, "least_unscreened_plasma_energy_over_polarisations_eV": 4.36, "polarisation_of_plasmon_and_onset": "across c", "lowest_plasmon_eV": null, "interband_onset_eV": null, "reflectance_percent": {"450 nm": 50, "550 nm": 47, "633 nm": 48, "650 nm": 48}, "permittivity_at_633_nm": {"ε1": 18, "ε2": 19}, "interband_ε2": {"0.5 eV": 4.1, "0.75 eV": 6.8, "1 eV": 9.2, "1.25 eV": 11, "1.5 eV": 12, "2 eV": 18, "3 eV": 30, "5 eV": 15}, "colour_CIELAB": {"L*": 74, "a*": 2, "b*": -3, "C*": 4}, "sunlight_absorbed_by_an_opaque_piece_percent": 51, "daylight_through_a_10_nm_film_percent": 21, "width_of_hyperbolic_range_eV": 0.0, "absorption_of_a_small_sphere_in_water_um2_per_um3": {"400 to 700 nm": 5.3, "700 to 1350 nm": 4.1}, "mean_interband_ε2_from_800_to_2500_nm": 9.0}, "ground_state": {"method": "r²SCAN", "program": "dft", "energy_above_hull_meV_per_atom": 0, "magnetic_order": "none"}, "notes_on_the_results": {"notes": ["The free electrons' plasma energy is 4.85 eV (5.1 across c and 4.4 along c). The plasmon is given for light polarised across c, where the crystal conducts best. That polarisation's ε₁ first rises through zero at 0.88 eV, but with an ε₂ of 12 that is too damped to count as a plasmon. That polarisation has no plasmon up to 24 eV.", "Up to 8 eV, the mean ε₂ of the transitions between bands has a local peak of 32 at 3.2 eV. For light polarised across c, the ε₂ of the transitions between bands is already over 1 at 0.3 eV, the lowest energy that is looked at, so no onset is given.", "At 633 nm, by axis, ε is 19 + 23i across c and 15 + 10i along c. Depending on the polarisation, it reflects 52% across c and 40% along c, a contrast of 12 points.", "Between 0.5 and 5 eV, a small sphere of it in water absorbs with its most prominent peak at 0.85 eV, where its cross-section for each volume is 7.7 μm² per μm³ and ε is −2.4 + 12i for the polarisation that absorbs most. By 5 eV that cross-section has risen further, to 46. The sphere's plasmon needs ε₁ near −3.5 and a small ε₂.", "From 3.27 eV to 4.88 eV, ε₁ is negative for one polarisation and positive for another, and that is the widest of several such stretches. But to count as hyperbolic it has to be larger in size than ε₂ in both, and no such range is 0.05 eV wide. Within that stretch it comes nearest at 4.19 eV, where ε is −7.2 + 23i across c and 8.5 + 27i along c."]}, "run_times": {"this_property": ["r²SCAN single point with independent-particle optics (3 atoms, 1,600 k-points, 24 empty bands): 6.5 min on 4 vCPUs (AMD EPYC)."]}}